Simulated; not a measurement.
{"formula": "GeS", "space_group": "P4/nmm", "property": "surface energy and band edges", "of": {"face": "(1 0 1)", "termination": "S, with Ge at 1.36 Å beneath it as cut"}, "method": {"name": "r²SCAN+rVV10 on a slab, with HSE06 for the band edges that are marked so", "program": "dft", "known_error": "In our tests on ten faces, ionisation energies were on average 0.4 eV off in HSE06 and 0.8 in r²SCAN, and up to 1.1 and 1.7 too low (MgO), and seven faces' affinities 0.3 and 0.4 eV off on average, and up to 0.9 and 1.2; the surface energy is untested."}, "notes": ["Layers, chains or molecules can stay where the learned potential left them, with forces under the limit, so the outer atoms' moves are unsure.", "The cut breaks 15.3 Ge–S (2.71 Å) bonds per nm², for the two new faces together.", "The slab is bare and stoichiometric. A learned potential (PET-OMat) chose its cut and starting positions, from which r²SCAN+rVV10 relaxed it, with its middle held. A reconstruction may have been missed."], "caution": "Some of these results are doubtful; see the notes after them.", "values": {"surface_energy_J_per_m2": null, "ionisation_energy_eV": 4.98, "electron_affinity_eV": 4.13, "ionisation_energy_hse06_eV": 5.1, "electron_affinity_hse06_eV": 3.95, "gap_at_face_eV": 0.85, "tensile_surface_stress_averaged_over_directions_N_per_m": 1.4, "outer_atoms_move_out_from_slab_middle_A": {"S": 0.26}}, "measured": ["Measured on GeS (Pnma): electron affinity 4.11 eV (photoemission ionisation energy minus band gap).", "Measured on GeS (orthorhombic layered, Pnma): ionisation energy 5.74 eV (XPS).", "Measured on GeS (orthorhombic (GeS-type, Pnma)): ionisation energy 5.7 eV (photoemission)."], "structure": {"origin_choice": 2, "cell": {"a": 3.836, "c": 5.617}, "sites": [["Ge", "2c", 0.25, 0.25, 0.2139], ["S", "2c", 0.25, 0.25, 0.7858]], "relaxed_in": "r²SCAN+rVV10", "starting_structure": "a guess, made by putting other elements into another crystal's structure, and relaxing or resizing it with learned potentials", "slab": {"atoms": 28, "thickness_A": 22.2, "surface_cell": {"a": 3.84, "b": 6.8, "gamma": 90.0}}}, "ground_state": {"method": "r²SCAN+rVV10", "program": "dft", "energy_above_hull_meV_per_atom": 110, "magnetic_order": "none"}, "notes_on_the_results": {"notes": ["Relaxed in a learned potential, the crystal would itself distort in this face's cell. That may have lowered the surface energy by up to 0.06 J/m², so it isn't given as a value. The slab's free planes may have distorted too, so its other values are less sure.", "The surface energy isn't converged with thickness: a thinner slab gives 0.37 J/m².", "Another cut of this face, which the learned potential puts about as low or lower, wasn't calculated to the end or failed a check.", "The remaining notes are on the crystal's structure and ground state.", "Another structure of this formula, a measured one (COD 2107064) in space group Pnma, lies 90 meV per atom below the crystal.", "At its size, the gap in r²SCAN+rVV10 is typically 20 to 40% too narrow, by our tests, and can be under half the real one."]}, "run_times": {"this_property": ["The learned potential PET-OMat, first guess at the structure, which DFT may not use (4 atoms): 15 s on 4 vCPUs (AMD EPYC).", "The learned potential PET-OMat, screening and relaxations of candidate slabs, 4 runs (at most 128 atoms): from 26 s (1 face) to 94 s (12 faces) on 16 vCPUs (AMD EPYC), summing to 3.0 min.", "r²SCAN+rVV10 relaxation in a fixed cell, 12 runs (cell with vacuum): from 12 s (16 atoms, 24 k-points, 6 steps) to 45 s (48 atoms, 12 k-points, 7 steps) on 16 vCPUs (AMD EPYC), summing to 5.7 min.", "r²SCAN+rVV10 single point, 14 runs (cell with vacuum): from 9 s (16 atoms, 40 k-points) to 32 s (48 atoms, 20 k-points) on 16 vCPUs (AMD EPYC), summing to 3.8 min.", "r²SCAN+rVV10 single point, 8 runs: from 6 s (4 atoms, 360 k-points) to 30 s (32 atoms, 9 k-points, cell with vacuum) on 4 vCPUs (AMD EPYC), summing to 1.7 min.", "r²SCAN+rVV10 single point with band energies, 6 runs (cell with vacuum): from 17 s (24 atoms, 40 k-points, bands at 33 k-points) to 96 s (48 atoms, 20 k-points, bands at 22 k-points) on 16 vCPUs, summing to 4.2 min.", "r²SCAN+rVV10 single point with band energies, 2 runs (4 atoms, bands at 1 k-point): 5 s (245 k-points) and 5 s (216 k-points) on 4 vCPUs (AMD EPYC).", "HSE06 single point with band energies (4 atoms, 245 k-points, bands at 5 k-points): 11 s on 16 vCPUs (AMD EPYC).", "HSE06 single point, 6 runs (cell with vacuum): from 29 s (16 atoms, 15 k-points) to 84 s (28 atoms, 10 k-points) on 16 vCPUs (AMD EPYC), summing to 5.3 min.", "Together these used 6.1 vCPU-hours.", "These runs were for 6 cuts of its faces together."]}}